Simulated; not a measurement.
{"material": "Hf0.5Zr0.5O2 with Y on 6.25% of the cation sites, compensating vacancies on 1.56% of the O sites and uncompensated vacancies on 1.56% of the O sites, stress-free", "wanted": "its permittivity, stiffness and piezoelectric constants", "series": ["Hf0.5Zr0.5O2 with 2 Y on cation sites, 1 anion vacancy and n uncompensated anion vacancies, in a cell of 32 formula units, stress-free: the number n changes", "Hf0.5Zr0.5O2 with 2 X on cation sites, 1 anion vacancy and 1 uncompensated anion vacancy, in a cell of 32 formula units, stress-free: the element X changes", "Fluorite oxides with 2 Y on cation sites, 1 anion vacancy and 1 uncompensated anion vacancy, in a cell of 32 formula units, stress-free: the host changes"], "method": "Plane-wave PAW DFT in our DFT code, at 0 K, in a neutral periodic cell of 32 formula units, Hf15Zr15Y2O62, with a smooth cutoff centred at 570 eV (510 in HSE06). Structures were searched with the learned potential PET-MAD, and relaxed on the forces of r²SCAN+rVV10. The cations are in one fixed quasi-random arrangement. Vacancies and guest anions are on the lowest sites that a search of each stress-free phase found. The search for the tetragonal phase leans against forms in which Hf and Zr lose their eighth bond, so such a form can lie lower. The cell's edges are relaxed and its angles held, but for the monoclinic one. Values in r²SCAN, PBEsol, LDA and HSE06 are each relaxed again in that functional, on its own lattice. Gaps are between the last filled and the first empty level on four k-points that include Γ, after a search for lower electronic states. Optical permittivities and Born charges are by perturbation theory, on k-points that our DFT code refines. The ions' harmonic response, the stiffness and the Berry phases are by finite differences on the k-point (¼, ¼, ¼), and in HSE06 on those four points.", "definitions": "Permittivities are relative and at fixed strain, stiffnesses are at fixed field, and piezoelectric constants are the proper ones. All are those of one domain, with no part from moving walls, hopping defects or a change of phase. Axes 1, 2 and 3 are x, y and z, which lie along or near each cell's a, b and c. In the polar phase a is the long axis, and c points along the polarisation as counted from the fluorite structure. The tetragonal phase has a cell like the fluorite's, and its fourfold axis is that of its largest shift, which is usually a. d33f is along c, with the plane across it clamped. A mean is a third of the trace. The effective polar frequency is that at which one vibration with all the Born charges' strength would give the ions' part of the permittivity. The shifts are means along axis 3, for a field or a strain along it, and linearity is tested only there. Coordinations are Hoppe's effective ones.", "known_errors": ["Mean errors of r²SCAN+rVV10 against measurements at room temperature, with marks that were set beforehand: monoclinic and polar fluorites' static permittivity, 17% on 4 values (mark 25%); bulk yttria-stabilised zirconia's static permittivity, 21% on 4 values (mark 20%) and 44% on 1 change with doping, which misses; doped tetragonal and cubic films' static permittivity, 41% on 6 values (mark 25%), which misses; yttria-stabilised zirconia's optical permittivity, 9% on 1 value (mark 10%).", "For HfO2 and its alloys alone, the sizes were off by these amounts: static permittivity −31 to +145% (8 values).", "For ZrO2 and its alloys alone, the sizes were off by these amounts: static permittivity −11 to +27% (6 values); optical permittivity +9% (1 value).", "Laboratories differ by up to about half on these permittivities. Stiffnesses, piezoelectric constants, strained films and uncompensated vacancies weren't checked against measurements.", "Against denser k-meshes, in one or two doped cells, the semilocal permittivities, stiffnesses and e33 moved by 0.2% at most, and the shears' e by under 2%, but the one k-point splits tetragonal HfO2's two equal principal values by up to 6%.", "In 16 polar cells VASP, along our DFT code's patterns of shifts, differed on average by 2.9% in the ions' part of ε33, 3.7% in e33 and 0.6% in C33.", "In 3 doped hafnias, the standard deviation between two or three quasi-random arrangements was 0 to 2% in the monoclinic phase's mean static permittivity, 1 to 5% in the polar one's, 18 to 39% in the tetragonal one's and 7 to 43% in e33.", "In 5 doped zirconias, the standard deviation between two or three quasi-random arrangements was 0 to 1% in the monoclinic phase's mean static permittivity, 1 to 10% in the polar one's, 2 to 7% in the tetragonal one's and 3 to 32% in e33."], "doubts": ["Some of these results are doubtful; see the notes after them."], "phases": {"polar orthorhombic (Pca2₁)": {"mean_static_permittivity": {"PBEsol": 24.5, "LDA": 23.3, "HSE06": 22.9}, "static_permittivity_11_22_33": {"PBEsol": [21.3, 26.1, 26.2], "LDA": [20.1, 24.6, 25.0], "HSE06": [19.8, 24.0, 25.0]}, "mean_optical_permittivity": {"PBEsol": 5.54, "LDA": 5.56, "HSE06": 4.67}, "e33_C_per_m2": {"PBEsol": -1.49, "LDA": -1.72, "HSE06": -1.29}, "e31_C_per_m2": {"PBEsol": -1.21, "LDA": -0.89, "HSE06": -1.55}, "e32_C_per_m2": {"PBEsol": -1.49, "LDA": -1.49, "HSE06": -1.44}, "e15_C_per_m2": {"PBEsol": -0.2, "LDA": -0.12, "HSE06": -0.28}, "e24_C_per_m2": {"PBEsol": 0.61, "LDA": 0.64, "HSE06": 0.5}, "d33_pm_per_V": {"PBEsol": -2.9, "LDA": -3.9, "HSE06": -1.9}, "d31_pm_per_V": {"PBEsol": -1.4, "LDA": 0.1, "HSE06": -3.2}, "d32_pm_per_V": {"PBEsol": -2.6, "LDA": -2.6, "HSE06": -2.0}, "d15_pm_per_V": {"PBEsol": -2.7, "LDA": -1.4, "HSE06": -3.8}, "d24_pm_per_V": {"PBEsol": 7.8, "LDA": 7.7, "HSE06": 5.9}, "d33f_pm_per_V": {"PBEsol": -4.24, "LDA": -4.75, "HSE06": -3.39}, "C11_C22_C33_GPa": {"PBEsol": [352, 364, 355], "LDA": [385, 382, 365], "HSE06": [341, 390, 385]}, "C23_C13_C12_GPa": {"PBEsol": [124, 114, 144], "LDA": [132, 131, 163], "HSE06": [128, 104, 135]}, "C44_C55_C66_GPa": {"PBEsol": [79, 76, 112], "LDA": [84, 84, 121], "HSE06": [86, 73, 112]}, "Hill_bulk_and_shear_moduli_GPa": {"PBEsol": [204, 97], "LDA": [220, 103], "HSE06": [205, 101]}, "gap_eV": {"PBEsol": 1.12, "LDA": 1.05, "HSE06": 2.04}, "lattice_constants_A": {"PBEsol": [5.255, 5.05, 5.075], "LDA": [5.209, 5.012, 5.033], "HSE06": [5.269, 5.062, 5.093]}}, "tetragonal (P4₂/nmc)": {"mean_static_permittivity": {"PBEsol": 51.2, "LDA": 39.7, "HSE06": 46.6}, "static_permittivity's_principal_values": {"PBEsol": [22.8, 57.6, 73.1], "LDA": [23.1, 44.4, 51.6], "HSE06": [21.1, 54.1, 64.7]}, "mean_optical_permittivity": {"PBEsol": 5.53, "LDA": 5.57, "HSE06": 4.69}, "gap_eV": {"PBEsol": 1.27, "LDA": 1.22, "HSE06": 2.3}, "lattice_constants_A": {"PBEsol": [5.147, 5.072, 5.077], "LDA": [5.087, 5.032, 5.038], "HSE06": [5.171, 5.084, 5.085]}, "share_of_Hf_and_Zr_with_eight_bonds_of_those_that_vacancies_allow": {"PBEsol": 1.0, "LDA": 1.0, "HSE06": 0.93}}, "monoclinic (P2₁/c)": {"mean_static_permittivity": {"PBEsol": 20.2, "LDA": 19.2, "HSE06": 18.6}, "static_permittivity's_principal_values": {"PBEsol": [18.4, 20.5, 21.7], "LDA": [17.4, 19.5, 20.6], "HSE06": [17.0, 18.7, 20.1]}, "mean_optical_permittivity": {"PBEsol": 5.43, "LDA": 5.46, "HSE06": 4.56}, "gap_eV": {"PBEsol": 0.76, "LDA": 0.71, "HSE06": 1.58}, "lattice_constants_A": {"PBEsol": [5.298, 5.137, 5.203], "LDA": [5.247, 5.094, 5.168], "HSE06": [5.325, 5.161, 5.197]}}}, "changes": {"from": "Hf0.5Zr0.5O2 with Y on 6.25% of the cation sites and compensating vacancies on 1.56% of the O sites, stress-free", "the polar phase's mean static permittivity": {"PBEsol": 0.3, "LDA": 0.5, "HSE06": 0.2, "methods_agree_on_the_sign": "too close to tell"}, "the polar phase's e33, in C/m²": {"PBEsol": -0.17, "LDA": -0.2, "HSE06": -0.1, "methods_agree_on_the_sign": "yes"}, "the polar phase's d33 with its plane clamped, in pm/V": {"PBEsol": -0.6, "LDA": -0.72, "HSE06": -0.36, "methods_agree_on_the_sign": "yes"}, "the tetragonal phase's mean static permittivity": {"PBEsol": 2.2, "LDA": 1.4, "HSE06": -3.5, "methods_agree_on_the_sign": "no"}, "the monoclinic phase's mean static permittivity": {"PBEsol": 1.2, "LDA": 1.2, "HSE06": 0.8, "methods_agree_on_the_sign": "yes"}}, "notes_on_the_results": {"doubts": ["In r²SCAN the tetragonal cell has distorted with the cell's own period, and only 27% of the Hf and Zr that could have eight bonds keep them. That can halve its permittivity. The other methods are in a less distorted form.", "The methods disagree widely on the tetragonal phase's mean static permittivity: from 31.2 to 51.2."]}, "run_times": ["one phase's search with PET-MAD, and its r²SCAN+rVV10 relaxations in our DFT code, 3 runs (95 atoms): 742 to 1,183 s each on 4 vCPUs (AMD EPYC).", "one phase's search with PET-MAD, and its r²SCAN+rVV10 relaxations in our DFT code, 3 runs (95 atoms): 990 to 1,375 s each on 8 vCPUs (AMD EPYC).", "r²SCAN+rVV10 single points in our DFT code with a vacancy on each distinct site, and relaxations with steps from PET-MAD, 3 runs (94 atoms): 2,372 to 2,584 s each on 8 vCPUs (AMD EPYC).", "r²SCAN+rVV10 relaxations and responses to fields and strains, for 3 phases, in our DFT code (94 atoms): 190 s on one H200.", "the phases relaxed again in r²SCAN, in our DFT code, with steps from PET-MAD (94 atoms): 632 s on 8 vCPUs (AMD EPYC).", "r²SCAN relaxations and responses to fields and strains, for 3 phases, in our DFT code (94 atoms): 127 s on one H200.", "the phases relaxed again in PBEsol, in our DFT code, with steps from PET-MAD (94 atoms): 414 s on 8 vCPUs (AMD EPYC).", "PBEsol relaxations and responses to fields and strains, for 3 phases, in our DFT code (94 atoms): 153 s on one H200.", "the phases relaxed again in LDA, in our DFT code, with steps from PET-MAD (94 atoms): 373 s on 8 vCPUs (AMD EPYC).", "LDA relaxations and responses to fields and strains, for 3 phases, in our DFT code (94 atoms): 107 s on one H100.", "HSE06 relaxations and responses to fields and strains, for 3 phases, in our DFT code (94 atoms): 533 s on one H200."]}